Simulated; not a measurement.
{"formula": "C9H10BF4NO2", "space_group": "P-1", "property": "Bader charges", "method": {"name": "r²SCAN+rVV10, with Bader's analysis of the density", "program": "our DFT code", "known_error": "In our tests on over 100 crystals, our DFT code's and VASP's mean charges of an element differed by 0.01 e in the median, and by about 0.3 e at most, in perchlorates, where our DFT code's match a calculation with all the electrons."}, "notes": ["Sites are numbered by element in the order of the structure's list, and are given only where an element's atoms differ by 0.05 e or more.", "A Bader charge is not an oxidation state: in a salt it's usually smaller, and in an alloy it also counts how the atoms share the space.", "Our own script averages the atoms' charges, and gives any maximum of the density on a bond between two like atoms of a non-metal or metalloid to those atoms.", "The remaining notes are on the crystal's structure and ground state.", "In a crystal of molecules, the gap in r²SCAN+rVV10 was typically 35 to 45% narrower than by G₀W₀ in our tests."], "values": {"mean_charges_e": {"C": 0.2, "H": 0.28, "B": 2.52, "O": -1.23, "N": -1.18, "F": -0.86}, "charges_of_unlike_sites_e": {"C1": -0.01, "C2": 1.61, "C3": -0.01, "C4": 0.23, "C5": -0.02, "C6": 0.01, "C7": 0.01, "C8": -0.03, "C9": -0.02, "H1": 0.52, "H2": 0.09, "H3": 0.64, "H4": 0.54, "H5": 0.12, "H6": 0.1, "H7": 0.1, "H8": 0.09, "H9": 0.11, "H10": 0.51, "O1": -1.2, "O2": -1.27}, "mean_basin_volumes_Å3": {"C": 10.0, "H": 4.5, "B": 1.0, "O": 17.6, "N": 12.3, "F": 15.7}}, "structure": {"cell": {"a": 7.021, "b": 8.967, "c": 9.672, "alpha": 115.92, "beta": 101.65, "gamma": 103.07}, "sites": [["C", "2i", 0.2381, 0.3893, 0.0082], ["C", "2i", 0.2413, 0.3523, 0.1407], ["C", "2i", 0.251, 0.5277, 0.6303], ["C", "2i", 0.2502, 0.6956, 0.6673], ["C", "2i", 0.2535, 0.4795, 0.7482], ["C", "2i", 0.2554, 0.8171, 0.8198], ["C", "2i", 0.2562, 0.5981, 0.9033], ["C", "2i", 0.2561, 0.5508, 0.0291], ["C", "2i", 0.2592, 0.7677, 0.9374], ["H", "2i", 0.1255, 0.7895, 0.5233], ["H", "2i", 0.2198, 0.2786, 0.8922], ["H", "2i", 0.2402, 0.1674, 0.1878], ["H", "2i", 0.2353, 0.6424, 0.4322], ["H", "2i", 0.2512, 0.4371, 0.511], ["H", "2i", 0.256, 0.349, 0.7188], ["H", "2i", 0.2551, 0.9477, 0.847], ["H", "2i", 0.2624, 0.8605, 0.0573], ["H", "2i", 0.2704, 0.6551, 0.1482], ["H", "2i", 0.3813, 0.8484, 0.5785], ["B", "2i", 0.2151, 0.0326, 0.406], ["O", "2i", 0.2274, 0.1852, 0.0939], ["O", "2i", 0.2558, 0.4561, 0.2803], ["N", "2i", 0.2463, 0.7462, 0.5425], ["F", "2i", 0.0532, 0.0993, 0.4098], ["F", "2i", 0.1359, 0.8485, 0.3217], ["F", "2i", 0.3508, 0.0992, 0.563], ["F", "2i", 0.3286, 0.0901, 0.3199]], "relaxed_in": "r²SCAN+rVV10", "starting_structure": "a measured one from the Crystallography Open Database"}, "ground_state": {"method": "r²SCAN+rVV10", "program": "our DFT code", "energy_above_hull_meV_per_atom": 154, "magnetic_order": "none"}, "notes_on_the_results": {"notes": ["The remaining notes are on the crystal's structure and ground state.", "Its volume ends 7% smaller than in the measured structure from which it began. The calculation leaves out thermal and zero-point expansion."]}, "run_times": {"this_property": ["Our DFT code, r²SCAN+rVV10 single point with Bader charges (54 atoms, 96 k-points): 25 s on 16 vCPUs (AMD EPYC)."]}}